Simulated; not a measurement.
{"step": "cyclo[CCHCHCHCHCHCHCH]* → CHCHCHCHCHCCHCH*", "face": "η₂-CuAl(001)", "about": "Part of a network of reactions for the thermal atomic layer deposition of CuAl on itself. The slab was cut from the crystal at rev-vdW-DF2's lattice (a = 12.064, b = 4.085, c = 6.914 Å), and is 11.3 Å thick, with its lowest 70% of atoms held and Al and Cu outermost. That cell is monoclinic, with β = 124.9°. In rev-vdW-DF2 it had the lowest surface energy of 43 endings of 6 low-index faces that aren't polar, each in its smallest cell, at chemical potentials midway between those of the film's equilibria with its two neighbouring solids. In rev-vdW-DF2's tests of this slab with Cl, CO and an adatom, a finer k-mesh than the energies' moved an energy of adsorption by up to 0.02 eV (1.6%), a wider cell (where the site was the same) by 0.01 eV (1.1%), and more held layers by 0.05 eV (3.6%), where the percentages are of those energies' mean size. The film is taken to be this form of the crystal, though it may grow in another, or be amorphous.", "method": "Plane-wave PAW DFT in our DFT code. rev-vdW-DF2 made the structures and vibrations, from starts that learned potentials proposed, and r²SCAN+rVV10, optB88-vdW and RPBE are single points on those structures. optB88-vdW is close kin to rev-vdW-DF2, so their agreement shows little, and RPBE has no dispersion, so it binds large fragments too weakly. A star marks what is adsorbed. Each fragment is alone in its cell on a clean face, where a film that grows is crowded and rough. Energies are electronic, with no zero-point energy unless they say so. The slab is Al60Cu55, with its lowest 80 atoms held, in a cell of 1.23 nm² by 30 Å, with a dipole correction. Its k-mesh is 2×2 shifted for structures and 3×3 shifted for energies, which are extrapolated from a Gaussian smearing of 0.2 eV. Each energy had a search for lower electronic states. rev-vdW-DF2's also tested for a magnet, and the other methods have spin only where it found one. Wavenumbers are with the slab held still, so by the reduced mass the stretch of a bond to one of its atoms is too low, by up to about half where that atom is much the lighter. Reactants and products are each at their lowest found, and apart, from runs that aren't among those timed here. Atoms count as bonded within 1.22 times the sum of their covalent radii plus 0.1 Å, and hollows of different stacking aren't told apart.", "search": "The learned potential PET-MAD began 18 scans and 40 guesses with the bonds half made, and refined the lowest, which it also tried at 24 other places. Another learned potential climbed from 32 copies of the lowest tops. DFT tried 1 of the lowest paths, and a lower one may exist. Moves between sites and conformers are taken to be faster than the step. One calculator jumped between all these structures, which is the likely cause of any warning on its trajectory's energy.", "known_errors": ["Against 15 barriers of small molecules on Ru, Rh, Ir and NiAl, derived from measurements (three are those of functionals that match molecular beams, one of them RPBE), the mean absolute error was 0.41 eV (46% of the mean size) in rev-vdW-DF2, 0.50 (55%) in r²SCAN+rVV10, 0.35 (39%) in optB88-vdW and 0.16 (18%) in RPBE. On average rev-vdW-DF2 put the 7 from the gas 0.56 eV (77%) too low, the 5 splittings on the surface 0.29 eV (31%) too low and the 3 recombinations 0.28 eV (22%) too high. In rev-vdW-DF2, 29 differences between them of over 0.2 eV (0.87 on average) were 58% off, and 86% had the right sign. So rev-vdW-DF2 missed our pass mark (0.2 eV and 25%, with differences under 50% off and 85% right in sign). RPBE met it. Trends between faces are barely tested. No measured case had a halogen, a precursor or a large ligand, or was on Mo or a silicide.", "A random 162 steps were searched again on PET-MAD alone, about three times as hard and from another seed. In rev-vdW-DF2 its top was over 0.1 eV lower (about 14% of a typical barrier) in 24, and that much higher in 11. Only 10 of the lower ones were converged saddles that lead to the products, and those were at most 0.5 eV lower.", "As a test of the program alone, VASP made r²SCAN+rVV10 single points on the same structures for 1099 steps of smaller fragments without spin. Its barriers differed from our DFT code's by a mean 0.004 eV (0.6% of their mean size), and by at most 0.03."], "outcome": "The top is a saddle that was converged on DFT's forces, with a negative curvature along its mode. DFT relaxations from its two sides gave the structures before and after it. Those could stop at 0.05 eV/Å, so either may be a shelf and no true minimum.", "top_above_the_reactants_eV": {"rev-vdW-DF2": 1.26, "r²SCAN+rVV10": 1.2, "optB88-vdW": 1.21, "RPBE": 1.29, "range": "0.09 eV, 7% of their mean size (0.06 eV without RPBE)"}, "reaction_energy_eV": {"rev-vdW-DF2": 0.13, "r²SCAN+rVV10": 0.19, "optB88-vdW": 0.03, "RPBE": 0.28, "range": "0.25 eV, 159% of their mean size (0.16 eV without RPBE)", "signs": "too near zero to tell"}, "rates": {"about": "By transition-state theory, at kT/h over the highest in free energy of the top and the two sides, with no tunnelling, diffusion or count of equivalent paths. Where two fragments meet, a constant is per site, and is to be multiplied by both coverages. The adsorbate's atoms vibrate harmonically on a rigid slab, with imaginary modes and those under 50 cm⁻¹ raised to that, which understates the entropy of what is loosely bound.", "°C": [200, 300, 400], "forward": {"rev-vdW-DF2_zero_point_change_to_the_top_eV": -0.08, "rev-vdW-DF2_prefactor_over_the_top_at_300_°C_per_s": "2.6e+12", "log10_rate_constant_per_s": {"rev-vdW-DF2": [-0.2, 2.0, 3.6], "r²SCAN+rVV10": [0.4, 2.6, 4.1], "optB88-vdW": [0.4, 2.5, 4.0], "RPBE": [-0.5, 1.8, 3.4], "range": [0.9, 0.8, 0.7], "range_without_RPBE": [0.6, 0.6, 0.5]}}, "backward": {"rev-vdW-DF2_zero_point_change_to_the_top_eV": 0.04, "rev-vdW-DF2_prefactor_over_the_top_at_300_°C_per_s": "8.4e+12", "log10_rate_constant_per_s": {"rev-vdW-DF2": [0.4, 2.6, 4.1], "r²SCAN+rVV10": [1.7, 3.7, 5.0], "optB88-vdW": [0.0, 2.2, 3.8], "RPBE": [1.7, 3.6, 5.0], "range": [1.7, 1.5, 1.2], "range_without_RPBE": [1.7, 1.5, 1.2]}}}, "in_rev-vdW-DF2": {"apart": {"cyclo[CCHCHCHCHCHCHCH]*": "C to 1 Al (×5)", "CHCHCHCHCHCCHCH*": "C to 1 Al and 1 Cu; C to 2 Al; C to 1 Al (×2)"}, "along_the_path": {"before": {"eV_against_the_top_on_the_structures_mesh": -0.49, "parting_C10–C12_Å": 1.57, "bonded": "C to 1 Al and 1 Cu; C to 1 Al (×2)"}, "top": {"eV_against_the_top_on_the_structures_mesh": 0.0, "parting_C10–C12_Å": 2.17, "bonded": "C to 1 Al and 1 Cu; C to 1 Al (×2)"}, "after": {"eV_against_the_top_on_the_structures_mesh": -0.33, "parting_C10–C12_Å": 3.22, "bonded": "C to 1 Al and 1 Cu; C to 1 Cu; C to 1 Al (×2)"}}, "at_the_top": {"bonds_to_the_slab_Å": {"C1–Al(s)": [2.0], "C1–Cu(s)": [2.36], "C10–Al(s)": [2.0], "C12–Al(s)": [2.0]}, "own_bonds_Å": {"C1–C2": 1.43, "C2–C4": 1.41, "C4–C6": 1.41, "C6–C8": 1.4, "C8–C10": 1.42, "C1–C14": 1.41, "C12–C14": 1.39}, "bader_charge_e": -2.09, "bader_charges_e": {"C1": -0.69, "C2": -0.09, "C4": -0.04, "C6": -0.04, "C8": -0.03, "C10": -0.6, "C12": -0.62, "C14": -0.01}, "work_function_eV": {"clean": 4.09, "with_it": 4.09}, "d_band_centre_of_the_bonded_atoms_when_clean_eV": -3.45, "largest_move_of_a_slab_atom_Å": 0.51, "wavenumbers_cm-1": "328i 81 89 126 143 222 262 298 345 378 424 435 509 526 604 672 686 786 814 846 864 882 906 945 976 999 1061 1153 1185 1227 1273 1286 1307 1388 1402 1442 1477 1491 2919 2940 2963 2978 2996 3017 3037", "structure_Å": "C1 0.00 0.00 1.78; C2 -0.41 -1.24 2.35; H3 -1.45 -1.57 2.23; C4 0.36 -2.07 3.20; H5 -0.22 -2.87 3.67; C6 1.72 -2.08 3.59; H7 1.90 -2.78 4.41; C8 2.89 -1.40 3.20; H9 3.71 -1.54 3.91; C10 3.19 -0.61 2.06; H11 4.20 -0.18 2.12; C12 2.16 1.30 2.03; H13 2.77 1.76 2.83; C14 1.00 0.69 2.51; H15 0.94 0.50 3.59; Cu(s) 0.24 -1.60 0.07; Al(s) -0.84 0.73 0.13; Al(s) 2.75 -1.29 0.23; Al(s) 2.45 2.09 0.22"}}, "run_times": ["a search for a fragment's poses with the learned potential PET-MAD (130 atoms): 814 s on 16 vCPUs (AMD EPYC).", "a search for a step's saddles with the learned potential PET-MAD (130 atoms): 1,996 s on 16 vCPUs (Intel Xeon).", "rev-vdW-DF2 search for a saddle and its ends in our DFT code, with the learned potential PET-MAD choosing the steps (130 atoms): 997 s on 16 vCPUs (Intel Xeon).", "rev-vdW-DF2 relaxation of a slab in our DFT code (115 atoms): 109 s on 16 vCPUs (Intel Xeon).", "rev-vdW-DF2 single point on a slab in our DFT code, with a search for lower electronic states, 3 runs (115 to 130 atoms): 36 to 521 s each on 16 vCPUs (AMD EPYC).", "r²SCAN+rVV10 single point on a slab in our DFT code, with a search for lower electronic states, 2 runs (115 to 130 atoms): 218 to 228 s each on 16 vCPUs (AMD EPYC).", "optB88-vdW single point on a slab in our DFT code, with a search for lower electronic states, 2 runs (115 to 130 atoms): 90 to 135 s each on 16 vCPUs (AMD EPYC, Intel Xeon).", "RPBE single point on a slab in our DFT code, with a search for lower electronic states, 2 runs (115 to 130 atoms): 50 to 85 s each on 16 vCPUs (AMD EPYC).", "searches for saddles and their ends with a learned potential, and not DFT (130 atoms): 20 s on one shared H100.", "rev-vdW-DF2 force constants of an adsorbate by finite differences in our DFT code, 3 runs (130 atoms): 992 to 1,328 s each on 16 vCPUs (Intel Xeon)."]}